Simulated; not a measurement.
{"series": "on α-cristobalite SiO₂(101) with 4.9 single silanols per nm²: first MBr₃ binds at O–H and loses Br as HBr; and in this step H₂O replaces the grafted group's Br with OH, releasing HBr", "what_changes": "the central atom M", "about": "These values are gathered from the members' own records, and the series may have further members that aren't given here. A pair of members is compared in the methods that have both. The methods disagree on it if two put it in opposite orders, each by more than any stated margin, and it's otherwise too close to tell if one is within that margin. Signs are counted likewise. A percentage is null where the mean size is within the margin. Agreement between methods doesn't show that they're right.", "quantities": [{"quantity": "the largest rise on the whole way from the reactants to the products, any desorption included, in eV", "methods_and_checks": ["Plane-wave PAW DFT on slabs in VASP 6.6.1, with no zero-point terms. A learned potential proposed the structures, r²SCAN+rVV10 converged them, and any other method is a single point on those. This sort of step missed our check against measurements. Against 4 measured apparent activation energies, of silanes with silica's OH and of water with Al–CH₃, with zero-point terms added, r²SCAN+rVV10 was off by 0.27 eV on average (31% of their mean size), and too low in 2. On the same structures the error was 0.26 eV (30%) in HSE06-D3(BJ), 0.28 eV (33%) in rev-vdW-DF2, 0.48 eV (56%) in RPBE. Of 5 differences over 0.3 eV between those cases, r²SCAN+rVV10 had the right sign in 3, and was off by 0.45 eV (55%) on average. One reference was measured in supercritical CO₂, and one is our slope through two measured rates. No barrier of a metal precursor, or on a nitride, was checked. As a rough test of energies, one molecule's ligand exchanges in r²SCAN+rVV10 released this share of a whole cycle's measured heat, which includes the film's condensation: 72% for Al₂O₃. These checks, and any counts of repeated searches, are from calculations in our DFT code, another code. On our DFT code's structures for 81 cases, VASP's barriers and energies differed from that code's by a mean 0.016 eV in r²SCAN+rVV10 (1.4% of their mean size), by 0.009 eV or less in HSE06-D3(BJ) and RPBE (under 1%), and by 0.031 eV in rev-vdW-DF2 (3%). In the 38 quickest of 64 cases that were repeated whole, r²SCAN+rVV10's values differed by a median 0.013 eV (1%). But three of those searches ended with another path or site, and had values up to fourfold, or 1.5 eV, apart. RPBE has no dispersion term, so can put a state that dispersion binds, as it does a large adsorbed molecule, far too high. The methods' agreement is therefore also counted without it. A value “on a cluster” is a hybrid's on the slab, corrected to the named method on a cluster that is cut from it, and so isn't independent of that hybrid's."], "members": [{"member": "Al", "note": "Its own record lists a doubt.", "r²SCAN+rVV10": 1.65, "CCSD(T) on a cluster": 1.58, "HSE06-D3(BJ)": 1.71, "rev-vdW-DF2": 1.55, "RPBE": 1.36, "ωB97M-V on a cluster": 1.61}, {"member": "B", "r²SCAN+rVV10": 0.56, "CCSD(T) on a cluster": 0.63, "HSE06-D3(BJ)": 0.62, "rev-vdW-DF2": 0.5, "RPBE": 0.35, "ωB97M-V on a cluster": 0.61}], "agreement": {"margin": 0.03, "all methods but CCSD(T) on a cluster and RPBE and ωB97M-V on a cluster": {"on_each_member's_sign": {"agree": 2, "disagree": 0}, "on_each_pair's_order": {"agree": 1, "disagree": 0}}, "all methods": {"on_each_member's_sign": {"agree": 2, "disagree": 0}, "on_each_pair's_order": {"agree": 1, "disagree": 0}}, "HSE06-D3(BJ) against r²SCAN+rVV10": {"on_each_member's_sign": {"agree": 2, "disagree": 0}, "on_each_pair's_order": {"agree": 1, "disagree": 0}, "mean_difference": 0.06, "mean_absolute_difference_as_percent_of_the_mean_size": 5.4, "mean_absolute_difference_in_changes_between_members_as_percent_of_their_mean_size": 0.0}, "rev-vdW-DF2 against r²SCAN+rVV10": {"on_each_member's_sign": {"agree": 2, "disagree": 0}, "on_each_pair's_order": {"agree": 1, "disagree": 0}, "mean_difference": -0.08, "mean_absolute_difference_as_percent_of_the_mean_size": 7.2, "mean_absolute_difference_in_changes_between_members_as_percent_of_their_mean_size": 3.7}, "CCSD(T) on a cluster against r²SCAN+rVV10": {"on_each_member's_sign": {"agree": 2, "disagree": 0}, "on_each_pair's_order": {"agree": 1, "disagree": 0}, "mean_difference": 0.0, "mean_absolute_difference_as_percent_of_the_mean_size": 6.3, "mean_absolute_difference_in_changes_between_members_as_percent_of_their_mean_size": 12.8}, "RPBE against r²SCAN+rVV10": {"on_each_member's_sign": {"agree": 2, "disagree": 0}, "on_each_pair's_order": {"agree": 1, "disagree": 0}, "mean_difference": -0.25, "mean_absolute_difference_as_percent_of_the_mean_size": 22.6, "mean_absolute_difference_in_changes_between_members_as_percent_of_their_mean_size": 7.3}, "ωB97M-V on a cluster against r²SCAN+rVV10": {"on_each_member's_sign": {"agree": 2, "disagree": 0}, "on_each_pair's_order": {"agree": 1, "disagree": 0}, "mean_difference": 0.005, "mean_absolute_difference_as_percent_of_the_mean_size": 4.1, "mean_absolute_difference_in_changes_between_members_as_percent_of_their_mean_size": 8.3}}}, {"quantity": "the adsorption energy, in eV", "methods_and_checks": ["Plane-wave PAW DFT on slabs in VASP 6.6.1, with no zero-point terms. A learned potential proposed the structures, r²SCAN+rVV10 converged them, and any other method is a single point on those. This sort of step missed our check against measurements. Against 4 measured apparent activation energies, of silanes with silica's OH and of water with Al–CH₃, with zero-point terms added, r²SCAN+rVV10 was off by 0.27 eV on average (31% of their mean size), and too low in 2. On the same structures the error was 0.26 eV (30%) in HSE06-D3(BJ), 0.28 eV (33%) in rev-vdW-DF2, 0.48 eV (56%) in RPBE. Of 5 differences over 0.3 eV between those cases, r²SCAN+rVV10 had the right sign in 3, and was off by 0.45 eV (55%) on average. One reference was measured in supercritical CO₂, and one is our slope through two measured rates. No barrier of a metal precursor, or on a nitride, was checked. As a rough test of energies, one molecule's ligand exchanges in r²SCAN+rVV10 released this share of a whole cycle's measured heat, which includes the film's condensation: 72% for Al₂O₃. These checks, and any counts of repeated searches, are from calculations in our DFT code, another code. On our DFT code's structures for 81 cases, VASP's barriers and energies differed from that code's by a mean 0.016 eV in r²SCAN+rVV10 (1.4% of their mean size), by 0.009 eV or less in HSE06-D3(BJ) and RPBE (under 1%), and by 0.031 eV in rev-vdW-DF2 (3%). In the 38 quickest of 64 cases that were repeated whole, r²SCAN+rVV10's values differed by a median 0.013 eV (1%). But three of those searches ended with another path or site, and had values up to fourfold, or 1.5 eV, apart. RPBE has no dispersion term, so can put a state that dispersion binds, as it does a large adsorbed molecule, far too high. The methods' agreement is therefore also counted without it. A value “on a cluster” is a hybrid's on the slab, corrected to the named method on a cluster that is cut from it, and so isn't independent of that hybrid's."], "members": [{"member": "Al", "note": "Its own record lists a doubt. In its adsorbed state a bond of the surface's own has already changed.", "r²SCAN+rVV10": -1.1, "CCSD(T) on a cluster": -1.02, "HSE06-D3(BJ)": -1.06, "rev-vdW-DF2": -0.99, "RPBE": -0.8, "ωB97M-V on a cluster": -1.05}, {"member": "B", "r²SCAN+rVV10": -1.17, "CCSD(T) on a cluster": -1.06, "HSE06-D3(BJ)": -1.14, "rev-vdW-DF2": -1.06, "RPBE": -0.49, "ωB97M-V on a cluster": -1.13}], "agreement": {"margin": 0.03, "all methods but CCSD(T) on a cluster and RPBE and ωB97M-V on a cluster": {"on_each_member's_sign": {"agree": 2, "disagree": 0}, "on_each_pair's_order": {"agree": 1, "disagree": 0}}, "all methods": {"on_each_member's_sign": {"agree": 2, "disagree": 0}, "on_each_pair's_order": {"agree": 0, "disagree": 1}}, "HSE06-D3(BJ) against r²SCAN+rVV10": {"on_each_member's_sign": {"agree": 2, "disagree": 0}, "on_each_pair's_order": {"agree": 1, "disagree": 0}, "mean_difference": 0.035, "mean_absolute_difference_as_percent_of_the_mean_size": 3.1, "mean_absolute_difference_in_changes_between_members_as_percent_of_their_mean_size": 14.3}, "rev-vdW-DF2 against r²SCAN+rVV10": {"on_each_member's_sign": {"agree": 2, "disagree": 0}, "on_each_pair's_order": {"agree": 1, "disagree": 0}, "mean_difference": 0.11, "mean_absolute_difference_as_percent_of_the_mean_size": 9.7, "mean_absolute_difference_in_changes_between_members_as_percent_of_their_mean_size": 0.0}, "CCSD(T) on a cluster against r²SCAN+rVV10": {"on_each_member's_sign": {"agree": 2, "disagree": 0}, "on_each_pair's_order": {"agree": 1, "disagree": 0}, "mean_difference": 0.095, "mean_absolute_difference_as_percent_of_the_mean_size": 8.4, "mean_absolute_difference_in_changes_between_members_as_percent_of_their_mean_size": 42.9}, "RPBE against r²SCAN+rVV10": {"on_each_member's_sign": {"agree": 2, "disagree": 0}, "on_each_pair's_order": {"agree": 0, "disagree": 1}, "mean_difference": 0.49, "mean_absolute_difference_as_percent_of_the_mean_size": 43.2, "mean_absolute_difference_in_changes_between_members_as_percent_of_their_mean_size": 542.9}, "ωB97M-V on a cluster against r²SCAN+rVV10": {"on_each_member's_sign": {"agree": 2, "disagree": 0}, "on_each_pair's_order": {"agree": 1, "disagree": 0}, "mean_difference": 0.045, "mean_absolute_difference_as_percent_of_the_mean_size": 4.0, "mean_absolute_difference_in_changes_between_members_as_percent_of_their_mean_size": 14.3}}}, {"quantity": "the reaction energy, in eV", "methods_and_checks": ["Plane-wave PAW DFT on slabs in VASP 6.6.1, with no zero-point terms. A learned potential proposed the structures, r²SCAN+rVV10 converged them, and any other method is a single point on those. This sort of step missed our check against measurements. Against 4 measured apparent activation energies, of silanes with silica's OH and of water with Al–CH₃, with zero-point terms added, r²SCAN+rVV10 was off by 0.27 eV on average (31% of their mean size), and too low in 2. On the same structures the error was 0.26 eV (30%) in HSE06-D3(BJ), 0.28 eV (33%) in rev-vdW-DF2, 0.48 eV (56%) in RPBE. Of 5 differences over 0.3 eV between those cases, r²SCAN+rVV10 had the right sign in 3, and was off by 0.45 eV (55%) on average. One reference was measured in supercritical CO₂, and one is our slope through two measured rates. No barrier of a metal precursor, or on a nitride, was checked. As a rough test of energies, one molecule's ligand exchanges in r²SCAN+rVV10 released this share of a whole cycle's measured heat, which includes the film's condensation: 72% for Al₂O₃. These checks, and any counts of repeated searches, are from calculations in our DFT code, another code. On our DFT code's structures for 81 cases, VASP's barriers and energies differed from that code's by a mean 0.016 eV in r²SCAN+rVV10 (1.4% of their mean size), by 0.009 eV or less in HSE06-D3(BJ) and RPBE (under 1%), and by 0.031 eV in rev-vdW-DF2 (3%). In the 38 quickest of 64 cases that were repeated whole, r²SCAN+rVV10's values differed by a median 0.013 eV (1%). But three of those searches ended with another path or site, and had values up to fourfold, or 1.5 eV, apart. RPBE has no dispersion term, so can put a state that dispersion binds, as it does a large adsorbed molecule, far too high. The methods' agreement is therefore also counted without it. A value “on a cluster” is a hybrid's on the slab, corrected to the named method on a cluster that is cut from it, and so isn't independent of that hybrid's."], "members": [{"member": "Al", "note": "Its own record lists a doubt.", "r²SCAN+rVV10": 0.07, "HSE06-D3(BJ)": 0.2, "rev-vdW-DF2": 0.08, "RPBE": 0.03}, {"member": "B", "r²SCAN+rVV10": -0.77, "HSE06-D3(BJ)": -0.7, "rev-vdW-DF2": -0.69, "RPBE": -0.67}], "agreement": {"margin": 0.03, "all methods but RPBE": {"on_each_member's_sign": {"agree": 2, "disagree": 0}, "on_each_pair's_order": {"agree": 1, "disagree": 0}}, "all methods": {"on_each_member's_sign": {"agree": 1, "disagree": 0, "too_close_to_tell": 1}, "on_each_pair's_order": {"agree": 1, "disagree": 0}}, "HSE06-D3(BJ) against r²SCAN+rVV10": {"on_each_member's_sign": {"agree": 2, "disagree": 0}, "on_each_pair's_order": {"agree": 1, "disagree": 0}, "mean_difference": 0.1, "mean_absolute_difference_as_percent_of_the_mean_size": 23.8, "mean_absolute_difference_in_changes_between_members_as_percent_of_their_mean_size": 7.1}, "rev-vdW-DF2 against r²SCAN+rVV10": {"on_each_member's_sign": {"agree": 2, "disagree": 0}, "on_each_pair's_order": {"agree": 1, "disagree": 0}, "mean_difference": 0.045, "mean_absolute_difference_as_percent_of_the_mean_size": 10.7, "mean_absolute_difference_in_changes_between_members_as_percent_of_their_mean_size": 8.3}, "RPBE against r²SCAN+rVV10": {"on_each_member's_sign": {"agree": 1, "disagree": 0, "too_close_to_tell": 1}, "on_each_pair's_order": {"agree": 1, "disagree": 0}, "mean_difference": 0.03, "mean_absolute_difference_as_percent_of_the_mean_size": 16.7, "mean_absolute_difference_in_changes_between_members_as_percent_of_their_mean_size": 16.7}}}]}